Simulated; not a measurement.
{"series": "infrared bands: on α-cristobalite SiO₂(101) with 4.9 single silanols per nm²: first HfCl₄ binds at O–H and loses Cl as HCl; then H₂O replaces the grafted group's Cl with OH, releasing HCl (three times); and in this step TiL₄ binds at the grafted group's O–H and loses L as HL", "what_changes": "the ligand L", "about": "These values are gathered from the members' own records, and the series may have further members that aren't given here. A pair of members is compared in the methods that have both. The methods disagree on it if two put it in opposite orders, each by more than any stated margin, and it's otherwise too close to tell if one is within that margin. Signs are counted likewise. A percentage is null where the mean size is within the margin. Agreement between methods doesn't show that they're right.", "quantities": [{"quantity": "the harmonic wavenumber of the mean O–H stretch of OH on M, after the step, in cm⁻¹", "methods_and_checks": ["Plane-wave PAW DFT on slabs in VASP 6.6.1, with each method's force constants at its own minimum, for the atoms around the named group alone. In the quantity's name, M stands for an added group's central atom, A for one of the face's own atoms other than C, N, O or a chalcogen, and Hal for a halogen. A mean is over r²SCAN+rVV10's modes of that motion, by our code's assignment, whatever their phase or intensity, so neither it nor a highest mode need be where a member's band peaks. The other methods' modes are matched to those. Anharmonicity, which these values lack, lowers a stretch of H by about 4%, or more if it's hydrogen-bonded. Against 27 measured bands of groups on oxides and nitrides, mostly as powders or films, r²SCAN+rVV10's wavenumbers (with anharmonicity for stretches of H, and otherwise harmonic) are a median 1.5% off, or 27 cm⁻¹, with 11 too high. 25 are within 6%, and the worst is 9% off. Of 24 differences of 20 cm⁻¹ or more between like bands, 19 have the right sign, and their median error is 60%. 2 more measured bands couldn't be matched with a calculated one. 1 hadn't finished, and couldn't turn the verdict. That missed our marks, which were a median of 2.5%, nine in ten within 6%, four signs in five, and differences to 50%."], "members": [{"member": "Cl", "note": "Here it's the mean O–H stretch of OH on Hf. Its own record lists a doubt.", "r²SCAN+rVV10": 3860.0, "rev-vdW-DF2": 3735.0, "PBEsol": 3754.0}, {"member": "OMe (monomer)", "note": "Here it's the mean O–H stretch of OH on Hf. Its own record lists a doubt.", "r²SCAN+rVV10": 3849.0, "rev-vdW-DF2": 3723.0, "PBEsol": 3746.0}], "agreement": {"margin": 10.0, "all methods": {"on_each_member's_sign": {"agree": 2, "disagree": 0}, "on_each_pair's_order": {"agree": 0, "disagree": 0, "too_close_to_tell": 1}}, "rev-vdW-DF2 against r²SCAN+rVV10": {"on_each_member's_sign": {"agree": 2, "disagree": 0}, "on_each_pair's_order": {"agree": 1, "disagree": 0}, "mean_difference": -126.0, "mean_absolute_difference_as_percent_of_the_mean_size": 3.3, "mean_absolute_difference_in_changes_between_members_as_percent_of_their_mean_size": 9.1}, "PBEsol against r²SCAN+rVV10": {"on_each_member's_sign": {"agree": 2, "disagree": 0}, "on_each_pair's_order": {"agree": 0, "disagree": 0, "too_close_to_tell": 1}, "mean_difference": -104.0, "mean_absolute_difference_as_percent_of_the_mean_size": 2.7, "mean_absolute_difference_in_changes_between_members_as_percent_of_their_mean_size": 27.3}}}]}